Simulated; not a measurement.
{"formula": "Sn", "space_group": "Pm-3m", "property": "Mössbauer parameters", "of": {"nucleus": "119Sn"}, "method": {"name": "r²SCAN", "program": "dft", "known_error": "In our tests its isomer shifts missed 27 measured ones by 0.12 mm/s on average, and its splittings were typically a quarter off, and too large for tin(II)."}, "notes": ["The parameters are for atoms at rest. Velocities are for the γ ray of 23.87 keV.", "The isomer shift is against CaSnO₃ or SnO₂, from the density at the nucleus by a straight line that is fitted to the measured shifts of 27 sites. How well it ranks similar crystals hasn't been tested.", "The values leave out spin–orbit coupling.", "The remaining notes are on the crystal's structure and ground state.", "r²SCAN puts grey tin, the reference for Sn, about 0.1 eV per atom too far below white tin, the metal (against the real difference in Mehl et al., arXiv:2010.07168). So a metal's formation energy can be about 0.1 eV too high for each Sn atom, as our fit to measured intermetallics also finds, with a wide scatter. That changes its energy above the hull only where elemental Sn is a competing phase."], "caution": "The crystal's structure or ground state is in some doubt; see the notes after the results.", "values": {"sites": {"Sn": {"isomer_shift_mm_per_s": 2.44, "quadrupole_splitting_mm_per_s": 0}}}, "structure": {"cell": {"a": 3.056}, "sites": [["Sn", "1a", 0, 0, 0]], "relaxed_in": "r²SCAN", "starting_structure": "a calculated one from the Open Quantum Materials Database"}, "ground_state": {"method": "r²SCAN", "program": "dft", "energy_above_hull_meV_per_atom": 142, "magnetic_order": "none"}, "notes_on_the_results": {"notes": ["By Löwdin's projections, Sn's valence shell holds 1.52 s and 2.46 p electrons. These counts move charge from anions to cations, so they compare only between sites with like neighbours, and to about 0.03 electron. In a few test crystals an s electron was worth about +3.6 mm/s of shift, and a p electron −0.4.", "The remaining notes are on the crystal's structure and ground state.", "Another structure of this formula, a measured one (COD 9008568) in space group Fd-3m, lies 142 meV per atom below the crystal."]}, "run_times": {"this_property": ["r²SCAN single point with electric field gradients, 2 runs (1 atom): 4 s (13,718 k-points) and 6 s (37,044 k-points) on 4 vCPUs (AMD EPYC).", "r²SCAN single point (1 atom, 6,750 k-points): 3 s on 4 vCPUs (AMD EPYC).", "Together these used 52 vCPU-seconds."]}}